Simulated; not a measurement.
{"formula": "Rb2TlF3", "space_group": "C2/m", "property": "effective masses", "method": {"name": "r²SCAN without spin–orbit coupling or phonons, as the bare bands' conductivity masses, averaged over each edge's carriers at 300 K", "program": "The DFT code and BoltzTraP2 26.3.1"}, "notes": ["A carrier's mass is the harmonic mean over directions.", "The distance to the next band is the least at one k-point, among the states within 0.1 eV of the edge.", "Spin–orbit coupling on its heavy atoms can change the masses markedly.", "Coordinates of k are in the reciprocal axes of the conventional cell.", "The remaining notes are on the crystal's structure and ground state.", "Without spin–orbit coupling, the gap in r²SCAN of a halide of Tl or Pb is typically about 10% too narrow.", "With spin–orbit coupling a gap in r²SCAN is usually too narrow, so it needn't be nearer the real one than the gap without."], "caution": "Some of these results are doubtful; see the notes after them.", "structure": {"cell": {"a": 6.868, "b": 11.895, "c": 6.88, "beta": 109.43}, "sites": [["Rb", "2a", 0, 0, 0], ["Rb", "2d", 0, 0.5, 0.5], ["Rb", "4g", 0, 0.3325, 0], ["Tl", "4h", 0, 0.1665, 0.5], ["F", "4i", 0.2487, 0, 0.7503], ["F", "8j", 0.2496, 0.1675, 0.251]], "relaxed_in": "r²SCAN", "starting_structure": "a calculated one from the Alexandria database"}, "values": {"electron_mass_mₑ": 0.75, "electron_masses_by_direction_mₑ": {"at 5° from a": 0.71, "along b": 0.74, "at 5° from the normal to the ab plane": 0.79}, "electron_density_of_states_mass_mₑ": 0.95, "effective_density_of_conduction_states_at_300_K_per_cm3": 2.3e+19, "conduction_bottom_at": "zone-boundary point k = (0, 0, 0.5)", "distance_to_the_next_conduction_band_eV": 0.53, "hole_mass_mₑ": 4.2, "hole_masses_by_direction_mₑ": {"at 4° from a": 2.8, "along b": 3.2, "at 4° from the normal to the ab plane": 28}, "hole_density_of_states_mass_mₑ": 6.2, "effective_density_of_valence_states_at_300_K_per_cm3": 3.8e+20, "valence_top_at": "near k = (0.1, 0, −0.26)", "distance_to_the_next_valence_band_eV": 0.34}, "ground_state": {"method": "r²SCAN", "program": "dft", "energy_above_hull_meV_per_atom": 18, "magnetic_order": "none"}, "notes_on_the_results": {"on_the_method": {"known_error": "We have no test on bands as narrow as its holes', whose masses depend strongly on the functional, and whose real carriers often hop as small polarons."}}, "run_times": {"this_property": ["r²SCAN single point with band energies, 5 runs (12 atoms, 32 k-points): from 4 s (bands at 68 k-points) to 21 s (bands at 280 k-points) on 16 vCPUs, summing to 64 s.", "r²SCAN single point with band energies (12 atoms, 32 k-points, bands at 1 k-point): 10 s on 4 vCPUs (Intel Xeon).", "BoltzTraP2, band interpolation and Boltzmann transport (12 atoms, 3 bands, 573 irreducible k-points): 7 s on 4 vCPUs (AMD EPYC).", "Together these used 18 vCPU-minutes."]}}